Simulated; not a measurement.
{"formula": "YScO3", "space_group": "Ibca", "property": "a calculation that gave no result", "of": {"calculation": "a search for hops in a learned potential", "settings": {"ion": "O", "by": "interstitial"}}, "method": {"name": "a search for hops in a learned potential, for the crystal as relaxed in r²SCAN", "program": "UPET 0.3.1, and the DFT code"}, "notes": ["The remaining notes are on the crystal's structure and ground state.", "The gap in r²SCAN is typically 20 to 30% too narrow, by our tests."], "caution": "The crystal's structure or ground state is in some doubt; see the notes after the results.", "structure": {"cell": {"a": 10.187, "b": 10.213, "c": 10.293}, "sites": [["Y", "8d", 0.25, 0.0322, 0], ["Y", "8e", 0, 0.25, 0.0361], ["Sc", "8b", 0.25, 0.25, 0.25], ["Sc", "8c", 0.4626, 0, 0.25], ["O", "16f", 0.1098, 0.1505, 0.8744], ["O", "16f", 0.1163, 0.1082, 0.1616], ["O", "16f", 0.1577, 0.1224, 0.6182]], "relaxed_in": "r²SCAN", "starting_structure": "an ordered model of a disordered alloy, made by putting other elements into a structure from the Materials Project or the Crystallography Open Database and relaxing it with the learned potential PET-OMat"}, "ground_state": {"method": "r²SCAN", "program": "dft", "energy_above_hull_meV_per_atom": 38, "magnetic_order": "none"}, "notes_on_the_results": {"notes": ["No barrier is given for interstitial O, since the search in the learned potential failed to reach the saddle of a hop that may decide the barrier, and a second search, in PET-OMat, gave no sound path either. So DFT had no sound path to calculate. The search ran in the learned potential PET-MAD, in a supercell of 80 atoms that repeats every 10.2 Å, with the crystal's lattice held. The interstitial and its saddles were then relaxed again in a cell of 320 atoms (17.7 Å), whose energies are given. The potential has no notion of charge. The interstitial can rest in several forms. Form A is a pair of O atoms 1.45 Å apart that share one O1 site. Form B, which is 0.12 eV higher, is at (0.09, 0.04, 0.11), with 1 Sc at 2.12 Å and 1 O at 1.46 Å. Form C, which is 1.03 eV lower, is at (0.39, 0.39, 0.11), with 2 Sc at 2.05 to 2.09 Å and 2 Y at 2.22 Å. Form D, which is 0.74 eV lower, is at (0.01, 0.02, 0.47), with 1 Sc at 2.10 Å and 4 Y at 2.31 to 2.59 Å. Form E is 0.69 eV higher. Energies are counted from the interstitial's lowest form. The interstitial's lowest hops are one from form D to form D, of 0.75 Å, with its saddle at 0.35 eV; one from form C to form D, in which 2 atoms move together, by 2.31 and 2.13 Å, at 0.37 eV (1.05 in the smaller cell); one from form C to form D, of 1.64 Å, at 0.43 eV; one from form C to form C, in which 2 atoms move together, by 2.31 and 2.31 Å, at 0.44 eV (1.05 in the smaller cell); one from form D to form A, in which 2 atoms move, but not in step, by 1.36 and 0.80 Å, at 0.82 eV in the smaller cell. A saddle that is given only for the smaller cell couldn't be followed into the larger. Of 80 candidate hops, 29 were followed to a saddle. As the potential relaxes them, without DFT, the hops that it followed to a saddle cross the crystal along c at 0.43 eV, which fails a check and may be far off. That figure doesn't count as a value. Halfway along, and roughly relaxed by the potential in the smaller cell, 2 hops whose saddles weren't reached lie at 0.38 eV and 0.39 eV. The search broke down there, so that is no result. Their bands had their highest images at 49.13 eV and 17.45 eV when given up, which is no result either. The search was then repeated with PET-OMat as the potential. As the potential relaxes them, without DFT, the hops that it followed to a saddle cross the crystal along c at 0.66 eV, which fails a check and may be far off. That figure doesn't count as a value. Halfway along, and roughly relaxed by the potential in the smaller cell, 2 hops whose saddles weren't reached lie at 0.39 eV and 0.82 eV. The search broke down there, so that is no result. Their bands had their highest images at 6.88 eV and 8.29 eV when given up, which is no result either. Every barrier, place, length and energy here, but the perfect crystal's, comes from structures that the learned potential relaxed and DFT didn't. Fixed settings of the search for hops, unless a run says otherwise: BFGS relaxes the defect's forms to 0.015 eV/Å or for 150 steps, whichever comes first. Each hop is first relaxed halfway along, in up to 5 of the roomiest ways past the atoms in between. Only hops that may bear on a barrier, and a few more, get a band, by one of those ways. Another way gets one only if its middle lies below that band's top, so a lower way can be missed. A band starts with 5 to 9 images between its ends, and has springs of 1 eV/Å² and the improved tangent. FIRE moves it to 0.3 eV/Å or for 25 steps, and then, with its top image climbing and looser limits for the others, to 0.04 eV/Å or for 80 steps. A band that passes a resting place is split there. A top image that hasn't settled is then moved on its own, by BFGS. A hop is given up if its ends relax to other places, if over 0.12 eV/Å is left on its top image, or if an atom jumps over 2.2 Å between images. In a larger cell BFGS relaxes each form and saddle to 0.01 eV/Å or for 110 steps, with a saddle kept from moving along its band. Any band still running 120 minutes into the search is stopped, and so is any relaxation at 180 minutes. Within one search, any second potential only recalculates the energies, with no atom moved, and its figures aren't given here.", "The remaining notes are on the crystal's structure and ground state.", "Another structure of this formula, one from the Materials Project in space group Pnma, lies 23 meV per atom below the crystal."]}, "run_times": {"this_calculation": ["The learned potential PET-MAD, relaxations and nudged elastic bands for an interstitial's hops, then single points of the smaller cell in PET-OMat (81 atoms, at least 29 paths, minima and saddles relaxed again with 321 atoms): 2.1 h on 16 vCPUs (Intel Xeon).", "The learned potential PET-OMat, relaxations and nudged elastic bands for an interstitial's hops, then single points of the smaller cell in PET-MAD (81 atoms, at least 29 paths, minima and saddles relaxed again with 321 atoms): 1.9 h on 16 vCPUs (AMD EPYC).", "Together these used 63 vCPU-hours."]}}